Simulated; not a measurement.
{"formula": "YNiPtGa", "space_group": "P6_3mc", "property": "optical response and colour of a metal", "method": {"name": "r²SCAN", "program": "dft", "known_error": "In our tests on 21 metals, its reflectance near 633 nm missed the measured one by 4 percentage points in the median, but by 19 to 28 in copper, TiN and AuAl₂, and in an earlier test by 38 in VN."}, "notes": ["The spectrum is that of independent particles, without local fields or spin–orbit coupling. The free electrons' damping isn't calculated, but taken as 0.1 eV. The transitions between bands are smeared by 0.1 eV, and their lifetimes, which would smooth peaks and dips, are left out.", "A reflectance is a flat surface's at normal incidence, and the colour is that of its mirror reflection in daylight. They and ε are means over polarisations. The film is free-standing and has that mean ε, and the sunlight is AM1.5G. The sphere is far smaller than the wavelength, and a value for a range is a mean over photon energy.", "The lowest plasmon is taken as the first energy at which ε₁ rises through zero with an ε₂ under 2, or under 5 if that zero is sharp. The strongest peak of energy loss can lie far higher."], "values": {"unscreened_plasma_energy_of_free_electrons_eV": 4.85, "least_unscreened_plasma_energy_over_polarisations_eV": 4.09, "polarisation_of_plasmon_and_onset": "across c", "lowest_plasmon_eV": 3.47, "interband_onset_eV": null, "width_of_clear_window_above_plasmon_eV": 0.0, "reflectance_percent": {"450 nm": 46, "550 nm": 56, "633 nm": 59, "650 nm": 61}, "permittivity_at_633_nm": {"ε1": -5.4, "ε2": 14}, "interband_ε2": {"0.5 eV": 89, "0.75 eV": 43, "1 eV": 23, "1.25 eV": 18, "1.5 eV": 18, "2 eV": 13, "3 eV": 8.8, "5 eV": 8.4}, "plasmonic_quality_−ε1/ε2_at_633_nm": 0.39, "colour_CIELAB": {"L*": 79, "a*": -1, "b*": 9, "C*": 9}, "sunlight_absorbed_by_an_opaque_piece_percent": 38, "daylight_through_a_10_nm_film_percent": 34, "width_of_hyperbolic_range_eV": 0.0, "absorption_of_a_small_sphere_in_water_um2_per_um3": {"400 to 700 nm": 24, "700 to 1350 nm": 5.7}, "mean_interband_ε2_from_800_to_2500_nm": 33}, "structure": {"cell": {"a": 4.248, "c": 8.99}, "sites": [["Y", "2b", "1/3", "2/3", 0], ["Ni", "2b", "1/3", "2/3", 0.318], ["Pt", "2b", "1/3", "2/3", 0.6755], ["Ga", "2a", 0, 0, 0.2565]], "relaxed_in": "r²SCAN", "starting_structure": "a calculated one from the Open Quantum Materials Database"}, "ground_state": {"method": "r²SCAN", "program": "dft", "energy_above_hull_meV_per_atom": 75, "magnetic_order": "none"}, "notes_on_the_results": {"notes": ["The free electrons' plasma energy is 4.85 eV (5.2 across c and 4.1 along c). The plasmon is given for light polarised across c, where the crystal conducts best. With the transitions between bands, the lowest plasmon lies at 3.47 eV, where that polarisation's ε₁ rises through zero and ε₂, with the free electrons' part, is 4.9. With such a loss a zero counts only if its width is under a fifth of its energy, and this one's width is 0.55 eV. By axis, the lowest plasmons are: 3.47 eV across c and 3.49 eV (a zero at 1.45 eV is too damped) along c.", "Up to 8 eV, the mean ε₂ of the transitions between bands has a local peak of 9.1 at 4.4 eV. For light polarised across c, the ε₂ of the transitions between bands is already over 1 at 0.3 eV, the lowest energy that is looked at, so no onset is given. It is over 1 at the plasmon, so no clear window, in which it would stay under 1, opens there.", "At 633 nm, depending on the polarisation, it reflects 62% across c and 53% along c, a contrast of 9 points.", "Between 0.5 and 5 eV, a small sphere of it in water absorbs with its most prominent peak at 3.40 eV, where its cross-section for each volume is 55 μm² per μm³ and ε is −1.2 + 5.2i. The sphere's plasmon needs ε₁ near −3.5 and a small ε₂.", "From 6.16 eV to 6.87 eV, ε₁ is negative for one polarisation and positive for another, and that is the widest of several such stretches. But to count as hyperbolic it has to be larger in size than ε₂ in both, and no such range is 0.05 eV wide. Within that stretch it comes nearest at 6.44 eV, where ε is −0.99 + 5.5i across c and 0.69 + 4.8i along c."]}, "run_times": {"this_property": ["r²SCAN single point with independent-particle optics (8 atoms, 500 k-points, 133 bands, k·p interpolation between the k-points): 1.8 min on 4 vCPUs (Intel Xeon)."]}}